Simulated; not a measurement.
{"formula": "Pd2MnAl", "space_group": "Fm-3m", "property": "core-level shift in X-ray photoemission", "of": {"line": "Pd 3d", "reference": "palladium, in space group 225"}, "method": {"name": "r²SCAN without spin–orbit coupling, with a core electron lifted to the Fermi level on one atom in a supercell of 32 atoms, and the valence electrons relaxed (ΔSCF). Our own script subtracts the reference crystal's result", "program": "VASP 6.6.1", "known_error": "Our only tests on magnets were ten lines of Fe, Co, Ni, NiO, Co₃Sn₂S₂, CuBi₂O₄ and VN (to which r²SCAN gives moments), of which divalent Cu's lay 1.5 eV below the measured one, and the others from 0.7 below to 0.4 above, while in ionic oxides without moments most lines were about 1 eV too high."}, "notes": ["A positive shift is a higher binding energy than the reference's. The initial-state part is from the level's depth in the ground state, and the screening part is positive where the hole is screened less well than in the reference. Satellites, vibrations and surfaces are left out.", "The level's depth is from the crystal's own cell, and the screening part from two runs of the supercell with the same settings, with the hole and without. There the hole's atom is a species of its own, and the others may have softer PAW files.", "The reference was calculated at its measured structure.", "The remaining notes are on the crystal's structure and ground state.", "r²SCAN can give a metal moments that are too large, or that the real one lacks, and can choose the wrong order."], "caution": "The crystal's structure or ground state is in some doubt; see the notes after the results.", "structure": {"cell": {"a": 6.151}, "sites": [["Pd", "8c", 0.25, 0.25, 0.25], ["Mn", "4a", 0, 0, 0], ["Al", "4b", 0.5, 0.5, 0.5]], "relaxed_in": "r²SCAN", "starting_structure": "a calculated one from the Materials Project"}, "values": {"binding_energy_from_the_fermi_level_eV": 336.71, "binding_energy_shift_eV": 1.63, "initial_state_part_eV": 1.02, "screening_part_eV": 0.61, "counted_from": "the Fermi level", "reference_counted_from": "the Fermi level"}, "ground_state": {"method": "r²SCAN", "program": "our DFT code", "energy_above_hull_meV_per_atom": 17, "magnetic_order": "ferromagnetic", "kind_of_order_is_decided_in_this_method": false}, "notes_on_the_results": {"notes": ["The spins were started in the crystal's ferromagnetic order. The reference, palladium, is calculated with no moments allowed, so any shift includes what the moments themselves do.", "The remaining notes are on the crystal's structure and ground state.", "The magnetic order is undecided, since the lowest states are too close to rank with confidence."]}, "run_times": {"this_property": ["VASP, r²SCAN ground state with its core levels, 2 runs: 15 s (1 atom, 24×24×24 k-mesh) and 90 s (4 atoms, 15×15×15 k-mesh, spin-polarised) on 16 vCPUs (AMD EPYC).", "VASP, r²SCAN ΔSCF core-level binding energy from a ground state and a core-hole run, 2 runs (4×4×4 k-mesh): 4.9 min (27 atoms) and 6.7 min (32 atoms, spin-polarised) on 16 vCPUs.", "Together these used 3.6 vCPU-hours.", "Its runs, timed or not, include those on its reference."]}}